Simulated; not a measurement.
{"step": "Si(CH3)2(OC(CH3)(CHC(CH3)(O)))* → Si(CH3)(OC(CH3)(CHC(CH3)(O)))* + CH3*", "face": "Co(0001)", "about": "Part of a network of reactions for the thermal atomic layer deposition of Co on itself. The slab was cut from the crystal at rev-vdW-DF2's lattice (a = 2.478, c = 4.003 Å), and is 6.0 Å thick, with its lowest 50% of atoms held. It's a magnet in rev-vdW-DF2, with up to 1.7 μB on an atom, and the learned potentials that proposed its structures take no spin. In rev-vdW-DF2's tests of this slab with Cl, CO and an adatom, a finer k-mesh than the energies' moved an energy of adsorption by up to 0.02 eV (1.2%), a wider cell (where the site was the same) by 0.01 eV (0.7%), and more held layers by 0.02 eV (0.9%), where the percentages are of those energies' mean size. r²SCAN+rVV10 makes the clean slab a stronger magnet than rev-vdW-DF2 does (1.80 μB an atom against 1.67), and can stand apart on it: counted from CH₄ and H₂, it puts a C atom 0.67 eV higher, against at most 0.13 on the pure metals without spin.", "method": "Plane-wave PAW DFT in our DFT code. rev-vdW-DF2 made the structures and vibrations, from starts that learned potentials proposed, and r²SCAN+rVV10, optB88-vdW and RPBE are single points on those structures. optB88-vdW is close kin to rev-vdW-DF2, so their agreement shows little, and RPBE has no dispersion, so it binds large fragments too weakly. A star marks what is adsorbed. Each fragment is alone in its cell on a clean face, where a film that grows is crowded and rough. Energies are electronic, with no zero-point energy unless they say so. The slab is Co100, with its lowest 50 atoms held, in a cell of 1.33 nm² by 22.5 Å, with a dipole correction. Its k-mesh is 2×2 shifted for structures and 2×2 shifted for energies, which are extrapolated from a Gaussian smearing of 0.2 eV. Each energy had a search for lower electronic states. rev-vdW-DF2's also tested for a magnet, and the other methods have spin only where it found one. Wavenumbers are with the slab held still, so by the reduced mass the stretch of a bond to one of its atoms is too low, by up to about half where that atom is much the lighter. Reactants and products are each at their lowest found, and apart, from runs that aren't among those timed here. Atoms count as bonded within 1.22 times the sum of their covalent radii plus 0.1 Å, and hollows of different stacking aren't told apart.", "search": "The learned potential PET-MAD began 18 scans and 40 guesses with the bonds half made, and refined the lowest, which it also tried at 24 other places. Another learned potential climbed from 32 copies of the lowest tops. DFT tried 3 of the lowest paths, and a lower one may exist. Moves between sites and conformers are taken to be faster than the step. One calculator jumped between all these structures, which is the likely cause of any warning on its trajectory's energy.", "known_errors": ["Against 15 barriers of small molecules on Ru, Rh, Ir and NiAl, derived from measurements (three are those of functionals that match molecular beams, one of them RPBE), the mean absolute error was 0.41 eV (46% of the mean size) in rev-vdW-DF2, 0.50 (55%) in r²SCAN+rVV10, 0.35 (39%) in optB88-vdW and 0.16 (18%) in RPBE. On average rev-vdW-DF2 put the 7 from the gas 0.56 eV (77%) too low, the 5 splittings on the surface 0.29 eV (31%) too low and the 3 recombinations 0.28 eV (22%) too high. In rev-vdW-DF2, 29 differences between them of over 0.2 eV (0.87 on average) were 58% off, and 86% had the right sign. So rev-vdW-DF2 missed our pass mark (0.2 eV and 25%, with differences under 50% off and 85% right in sign). RPBE met it. Trends between faces are barely tested. No measured case had a halogen, a precursor or a large ligand, or was on Mo or a silicide.", "A random 162 steps were searched again on PET-MAD alone, about three times as hard and from another seed. In rev-vdW-DF2 its top was over 0.1 eV lower (about 14% of a typical barrier) in 24, and that much higher in 11. Only 10 of the lower ones were converged saddles that lead to the products, and those were at most 0.5 eV lower.", "As a test of the program alone, VASP made r²SCAN+rVV10 single points on the same structures for 1099 steps of smaller fragments without spin. Its barriers differed from our DFT code's by a mean 0.004 eV (0.6% of their mean size), and by at most 0.03."], "outcome": "The top is a saddle that was converged on DFT's forces, with a negative curvature along its mode. DFT relaxations from its two sides gave the structures before and after it. Those could stop at 0.05 eV/Å, so either may be a shelf and no true minimum.", "top_above_the_reactants_eV": {"rev-vdW-DF2": 0.53, "r²SCAN+rVV10": 0.79, "optB88-vdW": 0.66, "RPBE": 0.8, "range": "0.27 eV, 39% of their mean size (0.26 eV without RPBE)"}, "reaction_energy_eV": {"rev-vdW-DF2": -0.27, "r²SCAN+rVV10": -0.17, "optB88-vdW": -0.06, "RPBE": 0.01, "range": "0.28 eV, 220% of their mean size (0.21 eV without RPBE)", "signs": "too near zero to tell"}, "rates": {"about": "By transition-state theory, at kT/h over the highest in free energy of the top and the two sides, with no tunnelling, diffusion or count of equivalent paths. Where two fragments meet, a constant is per site, and is to be multiplied by both coverages. The adsorbate's atoms vibrate harmonically on a rigid slab, with imaginary modes and those under 50 cm⁻¹ raised to that, which understates the entropy of what is loosely bound.", "°C": [200, 300, 400], "forward": {"rev-vdW-DF2_zero_point_change_to_the_top_eV": -0.06, "rev-vdW-DF2_prefactor_over_the_top_at_300_°C_per_s": "1.4e+12", "log10_rate_constant_per_s": {"rev-vdW-DF2": [7.1, 8.0, 8.7], "r²SCAN+rVV10": [4.4, 5.8, 6.7], "optB88-vdW": [5.7, 6.9, 7.7], "RPBE": [4.3, 5.7, 6.6], "range": [2.8, 2.3, 2.1], "range_without_RPBE": [2.7, 2.2, 2.0]}}, "backward": {"rev-vdW-DF2_zero_point_change_to_the_top_eV": 0.05, "rev-vdW-DF2_prefactor_over_the_top_at_300_°C_per_s": "3.3e+12", "log10_rate_constant_per_s": {"rev-vdW-DF2": [3.4, 5.0, 6.1], "r²SCAN+rVV10": [1.7, 3.6, 4.9], "optB88-vdW": [4.2, 5.7, 6.7], "RPBE": [3.5, 5.1, 6.2], "range": [2.5, 2.1, 1.8], "range_without_RPBE": [2.5, 2.1, 1.8]}}}, "in_rev-vdW-DF2": {"apart": {"Si(CH3)2(OC(CH3)(CHC(CH3)(O)))*": "C to 1 Co (×2); O to 3 Co; Si to 2 Co", "CH3*": "C to 3 Co", "Si(CH3)(OC(CH3)(CHC(CH3)(O)))*": "Si to 3 Co; C to 1 Co (×2); C to 3 Co; O to 2 Co"}, "along_the_path": {"before": {"eV_against_the_top_on_the_structures_mesh": -0.43, "parting_Si15–C16_Å": 1.89, "bonded": "C to 1 Co (×2); O to 2 Co; C to 2 Co; Si to 1 Co"}, "top": {"eV_against_the_top_on_the_structures_mesh": 0.0, "parting_Si15–C16_Å": 2.25, "bonded": "C to 1 Co (×3); O to 2 Co; C to 2 Co; Si to 3 Co"}, "after": {"eV_against_the_top_on_the_structures_mesh": -0.25, "parting_Si15–C16_Å": 3.43, "bonded": "C to 1 Co (×2); O to 2 Co; C to 2 Co; Si to 2 Co; C to 3 Co"}}, "at_the_top": {"bonds_to_the_slab_Å": {"C5–Co(s)": [2.03], "O6–Co(s)": [2.02, 2.1], "C7–Co(s)": [2.21, 2.28], "C9–Co(s)": [2.04], "Si15–Co(s)": [2.24, 2.29, 2.83], "C16–Co(s)": [2.13]}, "own_bonds_Å": {"C1–C5": 1.5, "C5–O6": 1.35, "C5–C7": 1.46, "C7–C9": 1.47, "C9–C10": 1.52, "C9–O14": 1.39, "O14–Si15": 1.7, "Si15–C16": 2.25, "Si15–C20": 1.88}, "bader_charge_e": -0.6, "bader_charges_e": {"C1": 0.03, "C5": 0.49, "O6": -1.06, "C7": -0.17, "C9": 0.43, "C10": 0.03, "O14": -1.32, "Si15": 1.9, "C16": -0.45, "C20": -0.71}, "work_function_eV": {"clean": 5.22, "with_it": 4.3}, "d_band_centre_of_the_bonded_atoms_when_clean_eV": -1.39, "moment_of_the_cell_μB": {"clean": 165.6, "with_it": 162.83}, "largest_move_of_a_slab_atom_Å": 0.17, "wavenumbers_cm-1": "117i 76 89 104 119 142 150 160 173 196 199 211 225 235 246 256 274 290 323 357 368 400 411 445 522 609 629 665 692 705 766 777 816 837 906 941 981 991 1000 1068 1166 1186 1222 1226 1249 1339 1342 1343 1349 1386 1395 1400 1402 1405 1420 1421 2592 2862 2894 2906 2934 2962 2965 2973 2989 2991 3012 3019 3022", "structure_Å": "C1 0.00 0.00 2.93; H2 -0.46 -0.01 3.94; H3 0.14 -1.05 2.62; H4 0.98 0.49 3.00; C5 -0.91 0.73 1.98; O6 -2.05 0.08 1.64; C7 -0.90 2.19 1.95; H8 0.04 2.63 2.32; C9 -2.08 3.03 2.16; C10 -1.84 4.33 2.90; H11 -0.90 4.81 2.61; H12 -2.66 5.04 2.72; H13 -1.82 4.12 3.99; O14 -3.23 2.42 2.65; Si15 -4.76 2.31 1.90; C16 -5.07 0.09 2.07; H17 -4.54 -0.89 1.88; H18 -4.44 0.42 2.92; H19 -6.06 -0.17 2.48; C20 -5.91 2.77 3.30; H21 -5.82 3.86 3.49; H22 -5.64 2.24 4.23; H23 -6.96 2.56 3.05; Co(s) -0.42 1.04 0.04; Co(s) -1.74 -1.15 0.08; Co(s) -2.97 0.98 -0.02; Co(s) -1.76 3.16 0.15; Co(s) -5.43 0.97 0.17; Co(s) -6.67 3.15 0.00; Co(s) -4.22 3.21 -0.08"}}, "notes": ["Whatever has over nine atoms other than H is in a wider cell than the rest. Each energy is taken against its own cell's clean slab."], "doubts": ["Some of these results are doubtful; see the notes after them."], "notes_on_the_results": {"doubts": ["Si(CH3)2(OC(CH3)(CHC(CH3)(O)))* changes the cell's moment by -1.7 μB in rev-vdW-DF2, but by +0.3 in r²SCAN+rVV10, so their magnetic states may differ.", "The top changes the cell's moment by -2.8 μB in rev-vdW-DF2, but by -0.1 in r²SCAN+rVV10, so their magnetic states may differ."]}, "run_times": ["a search for a fragment's poses with the learned potential PET-MAD (123 atoms): 1,580 s on 16 vCPUs (AMD EPYC).", "a search for a step's saddles with the learned potential PET-MAD (123 atoms): 3,696 s on 16 vCPUs (Intel Xeon).", "rev-vdW-DF2 search for a saddle and its ends in our DFT code, with the learned potential PET-MAD choosing the steps, 2 runs (123 atoms): 766 to 6,641 s each on 16 vCPUs (AMD EPYC).", "rev-vdW-DF2 relaxation of a slab in our DFT code (100 atoms): 225 s on 16 vCPUs (AMD EPYC).", "rev-vdW-DF2 single point on a slab in our DFT code, with a search for lower electronic states, 3 runs (100 to 123 atoms): 259 to 621 s each on 16 vCPUs (AMD EPYC, Intel Xeon).", "r²SCAN+rVV10 single point on a slab in our DFT code, with a search for lower electronic states, 2 runs (100 to 123 atoms): 455 to 692 s each on 16 vCPUs (AMD EPYC).", "optB88-vdW single point on a slab in our DFT code, with a search for lower electronic states, 2 runs (100 to 123 atoms): 285 to 468 s each on 16 vCPUs (AMD EPYC).", "RPBE single point on a slab in our DFT code, with a search for lower electronic states, 2 runs (100 to 123 atoms): 281 to 333 s each on 16 vCPUs (AMD EPYC, Intel Xeon).", "searches for saddles and their ends with a learned potential, and not DFT (123 atoms): 28 s on one shared H100.", "rev-vdW-DF2 force constants of an adsorbate by finite differences in our DFT code, 4 runs (123 atoms): 3,214 to 3,678 s each on 16 vCPUs (Intel Xeon)."]}